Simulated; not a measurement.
{"formula": "ZrV2", "space_group": "Fd-3m", "property": "relaxed structure and ground state", "method": {"name": "PBE0", "program": "dft", "in_general": "The crystal is relaxed with density functional theory in a plane-wave PAW code, using PBE0, a hybrid functional with a quarter of exact exchange, with spin. DFT starts from a learned potential's guess (PET-MAD or PET-OMat) where that lies near the starting structure, and from the starting structure too where the guess goes far. A few collinear magnetic orders are tried wherever a moment survives, and the relaxation keeps the starting symmetry unless such an order lowers it. All this is at 0 K, for perfectly ordered crystals, without zero-point energy, spin–orbit coupling, a Hubbard U or long-range dispersion forces. Here r²SCAN relaxes each crystal first and searches its magnetic orders. PBE0 then relaxes it again on a coarser k-mesh, and its energy is corrected to the usual mesh by the change that r²SCAN shows between the two. In HSE06, where we tested it, that leaves an error of about 2 meV per atom in an insulator, and up to 20 in a metal. Where both functionals give a crystal no moments and a gap of over 0.15 eV, and r²SCAN shows that the coarser mesh displaces its structure, that is corrected in the same way.", "caveats": ["In a magnetic alloy or element, PBE0 has several states of the d orbitals, and one of lower symmetry may lie below this one. In our tests in HSE06 one did in four of eight such metals, by 0.04 to 0.21 eV per atom."]}, "notes": ["In a magnetic alloy or element, PBE0 has several states of the d orbitals, and one of lower symmetry may lie below this one. In our tests in HSE06 one did in four of eight such metals, by 0.04 to 0.21 eV per atom.", "PBE0 began from r²SCAN's result, and ran on a coarser k-mesh. Its energy is corrected to the usual mesh by the change that r²SCAN shows between the two, which in a metal leaves it uncertain by 5 to 20 meV per atom."], "values": {"volume_Å3_per_atom": 17.82, "density_g_per_cm3": 6.0, "formation_energy_eV_per_atom": -0.057, "band_gap_eV": 0.0, "magnetic_order": "antiferromagnetic", "net_spin_moment_μB_per_formula_unit": 0.0, "largest_atomic_spin_moment_μB": 1.98}, "structure": {"origin_choice": 2, "cell": {"a": 7.535}, "sites": [["Zr", "8a", 0.125, 0.125, 0.125], ["V", "16d", 0.5, 0.5, 0.5]], "relaxed_in": "PBE0", "starting_structure": "a measured one from the Crystallography Open Database", "before_relaxation": {"space_group": "Fd-3m", "origin_choice": 2, "cell": {"a": 7.439}, "sites": [["Zr", "8a", 0.125, 0.125, 0.125], ["V", "16d", 0.5, 0.5, 0.5]]}}, "measured": ["Measured at an unlisted temperature: a = 7.439 Å (Physica Status Solidi, Sectio A: Applied Research 31, 655, 1975; COD 1539828). The relaxed volume is 3.9% larger."], "notes_on_the_results": {"notes": ["Relaxed ZrV₂: space group Fd-3m, 6 atoms in the primitive cell, 17.82 Å³ per atom, 6.00 g/cm³", "Neighbours: Zr has 12 V at 3.12 Å and 4 Zr at 3.26 Å. V has 6 V at 2.66 Å and 6 Zr at 3.12 Å [icosahedron].", "Formation energy: −0.057 eV per atom, from hcp Zr (space group P6_3/mmc) and bcc V (space group Im-3m, ferromagnetic in the lowest state that our search found in PBE0, unlike the real metal).", "Magnetism: undecided, since the lowest states are too close to rank with confidence. One has a net moment of 0.8 μB per formula unit, and the results here are for another, which is antiferromagnetic, with no net moment. That doubt is from r²SCAN's search. Spins are opposed in 2/3 of the V–V pairs at 2.66 Å. The spins form alternating (100) layers, 1.9 Å apart. The moments within atomic spheres, whose radii are about 0.4 of each atom's shortest bond and so grow with it, are V ±1.96 μB. This order is the lowest that a search in r²SCAN found from seven collinear starts. In r²SCAN itself, the best order with opposed spins lies 35 meV per V below parallel spins.", "This state strains the crystal by up to 1.5%, which is averaged out in the structure above.", "r²SCAN had relaxed the crystal to 17.02 Å³ per atom.", "Band gap (PBE0): none, so it is a metal."]}, "run_times": {"this_calculation": ["r²SCAN single point, 14 runs: from 6 s (6 atoms, 8×8×8 k-mesh, light settings) to 1.9 min (12 atoms, 216 k-points, spin-polarised, light settings) on 4 vCPUs (Intel Xeon), summing to 6.1 min.", "r²SCAN single point (6 atoms, 10×10×10 k-mesh, spin-polarised): 8 s on 16 vCPUs (AMD EPYC).", "r²SCAN relaxation (6 atoms, 7×7×7 k-mesh, 5 steps): 9 s on 4 vCPUs (Intel Xeon).", "r²SCAN relaxation, 2 runs (6 atoms, 7×7×7 k-mesh, spin-polarised): 19 s (7 steps) and 23 s (6 steps) on 16 vCPUs.", "r²SCAN single point (12 atoms, 216 k-points, spin-polarised, light settings): 2.7 min on 4 vCPUs (Intel Xeon).", "PBE0 single point, 3 runs (6 atoms, 5×5×5 k-mesh): from 24 s to 6.1 min (spin-polarised) on 16 vCPUs (AMD EPYC), summing to 9.5 min.", "PBE0 relaxation (6 atoms, 5×5×5 k-mesh, spin-polarised, 7 steps): 6.2 min on 16 vCPUs (AMD EPYC).", "Together these used 5.0 vCPU-hours."]}}